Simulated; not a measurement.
{"formula": "K2PbHfTe4", "space_group": "P2/m", "property": "electric field gradients and quadrupole couplings", "method": {"name": "r²SCAN+rVV10", "program": "dft", "known_error": "In our tests on 74 crystals, 83 quadrupole couplings of various elements lay typically 10% from the measured ones, and within 25% four times in five, though small ones can be far off."}, "notes": ["The gradients are for atoms at rest. Vzz is the tensor's principal value of largest size. A coupling is the size of eQVzz/h, for the isotope's tabulated quadrupole moment Q (Stone, IAEA, INDC(NDS)-0833, 2021). A site's number counts its element's sites in the structure's order.", "Spin–orbit coupling is left out, which can move the gradients at and beside Pb, Hf and Te. In our tests it moved some heavy elements' by next to nothing, and Bi's in Bi₂Se₃ by over half.", "We haven't compared a gradient at Pb with measurement, so the known error doesn't cover it.", "The remaining notes are on the crystal's structure and ground state.", "Without spin–orbit coupling, the gap in r²SCAN+rVV10 of a compound of Pb, Bi or Po can be far wider than the real one, as it is in PbTe and Bi₂Te₃.", "With spin–orbit coupling a gap in r²SCAN+rVV10 is usually too narrow, so it needn't be nearer the real one than the gap without."], "caution": "Some of these results are doubtful; see the notes after them.", "structure": {"cell": {"a": 7.876, "b": 4.367, "c": 8.367, "beta": 106.51}, "sites": [["K", "1a", 0, 0, 0], ["K", "1e", 0.5, 0.5, 0], ["Pb", "1f", 0, 0.5, 0.5], ["Hf", "1g", 0.5, 0, 0.5], ["Te", "2m", 0.2662, 0, 0.7103], ["Te", "2n", 0.2885, 0.5, 0.2995]], "relaxed_in": "r²SCAN+rVV10", "starting_structure": "a calculated one from the Alexandria database"}, "values": {"sites": {"K1": {"Vzz_1e21_V_per_m2": 0.76, "asymmetry": 0.82, "Vzz_axis": "along b", "isotope": "39K", "quadrupole_coupling_size_MHz": 1.11, "highest_NQR_line_MHz": 0.612}, "K2": {"Vzz_1e21_V_per_m2": -1.13, "asymmetry": 0.21, "Vzz_axis": "at 53° to its shortest bond (to Te)", "isotope": "39K", "quadrupole_coupling_size_MHz": 1.65, "highest_NQR_line_MHz": 0.829}, "Pb": {"Vzz_1e21_V_per_m2": 5.2, "asymmetry": 0.11}, "Hf": {"Vzz_1e21_V_per_m2": -14.3, "asymmetry": 0.07, "isotope": "177Hf", "quadrupole_coupling_size_MHz": 1161, "highest_NQR_line_MHz": 249}, "Te1": {"Vzz_1e21_V_per_m2": 5.33, "asymmetry": 0.15}, "Te2": {"Vzz_1e21_V_per_m2": -7.24, "asymmetry": 0.66}}}, "ground_state": {"method": "r²SCAN+rVV10", "program": "dft", "energy_above_hull_meV_per_atom": 6, "magnetic_order": "none"}, "notes_on_the_results": {"notes": ["Where the asymmetry is near 1, Vzz's sign and axis say little."]}, "run_times": {"this_property": ["r²SCAN+rVV10 single point with electric field gradients (8 atoms, 140 k-points): 40 s on 4 vCPUs (Intel Xeon)."]}}